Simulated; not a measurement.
{"formula": "Cu2CdSiSe4", "space_group": "Pmn2_1", "property": "point defect", "of": {"defect": "Cu vacancy"}, "method": {"name": "HSE06 supercell at one k-point, with the atoms held where r²SCAN left them after a search in PBEsol, and corrected for its size", "program": "VASP 6.6.1, with our DFT code for the band gap and the permittivities, and pydefect 0.10.1 for the correction", "known_error": "This sort of defect wasn't checked systematically, but donors' levels deeper than 0.1 eV were 0.3 eV from measured ones on average, and anion vacancies' 0.5 eV."}, "notes": ["Charges from +1 to −1 were calculated, in a supercell of 48 atoms whose images lie 9.5 Å apart. There, at one mean-value k-point, away from Γ, VASP relaxed six defect structures with PBEsol, and then, with r²SCAN, the best at each charge that the defect held. A relaxation stops, often at its first step in the second functional, once it is predicted to gain under 4 meV more in the first or 8 meV in the second, and that gain is counted. One that runs out of steps may have up to 50 meV left. The size correction (after Kumagai and Oba) uses a static permittivity of 10.0 to 11.0 by axis.", "A shallow level's depth isn't the hybrid's own, since the model takes its mass and permittivity from the study in r²SCAN.", "The remaining notes are on the crystal's structure and ground state.", "r²SCAN puts Cu's and Ag's filled d levels too high, so such a compound's gap is typically 0.6 to 1.1 eV too narrow, and can close."], "caution": "Some of these results are doubtful; see the notes after them.", "structure": {"cell": {"a": 8.016, "b": 6.809, "c": 6.569}, "sites": [["Cu", "4b", 0.2521, 0.1755, 0], ["Cd", "2a", 0, 0.6514, 0.0052], ["Si", "2a", 0, 0.3218, 0.5073], ["Se", "2a", 0, 0.2924, 0.1576], ["Se", "2a", 0, 0.6474, 0.6003], ["Se", "4b", 0.2277, 0.1572, 0.635]], "relaxed_in": "r²SCAN", "starting_structure": "a calculated one from the Materials Project"}, "values": {"host_band_gap_eV": 1.57, "stable_charges": [0, -1], "transition_levels": [{"charges": "0/-1", "above_valence_band_eV": 0.07, "below_conduction_band_eV": 1.5, "kind": "shallow acceptor"}]}, "ground_state": {"method": "r²SCAN", "program": "our DFT code", "energy_above_hull_meV_per_atom": 0, "magnetic_order": "none"}, "notes_on_the_results": {"notes": ["VASP then ran HSE06 on two of the defect's structures and on the perfect cell, with the atoms held. Those are the states that were stable in r²SCAN or might become so, and the hybrid hasn't tested any other charge. The valence-band top is the perfect cell's highest level, moved by r²SCAN's step from its k-point to the true top, and the gap of 1.6 eV is HSE06's by our DFT code.", "As the Fermi level rises through the gap, the defect's charge goes from 0 to −1. (0/−1) is shallow: no deeper state of its hole was found, and a hydrogen-like model with a calculated band mass of 0.56 free-electron masses binds it by roughly 0.068 eV. No positive state was found to be stable in the gap.", "Counting from the valence-band top, the study from r²SCAN's energies, in the same gap, has (0/−1) shallow, about 0.068 eV from the valence-band top by a hydrogen-like model.", "At a charge of −1, its 4 nearest Se (at first 2.41 to 2.44 Å away) move about 0.1 Å inwards.", "In HSE06 some of the charge is in a band at a charge of 0, so that state is left out.", "These further numbers aren't settled. A state at a charge of 0 isn't counted, since some of the charge is in a band. If it is counted, then by HSE06's own states, at 0 and −1, (0/−1) lies 0.04 eV above the valence-band top. The energy of so spread a hole depends on the cell. At its one k-point, the perfect crystal's highest filled level lies 0.20 eV below the valence-band top, and the hole gains up to 0.12 eV by exchange with itself."]}, "run_times": {"this_property": ["Our DFT code, r²SCAN single point (16 atoms, 36 k-points): 22 s on 4 vCPUs (AMD EPYC).", "Our DFT code, HSE06 single point with band energies (16 atoms, 54 k-points, bands at 1 k-point): 3.5 min on 16 vCPUs (AMD EPYC).", "Our DFT code, r²SCAN single point with band energies (16 atoms, 54 k-points, bands at 4 k-points): 33 s on 4 vCPUs (AMD EPYC).", "Our DFT code, r²SCAN DFPT Γ-point phonons, permittivity and Born charges with their ground state (16 atoms, 120 k-points, further k-points of its own for the field's response): 5.0 min on 16 vCPUs (AMD EPYC).", "pydefect, finite-size charge corrections, 6 runs: 2 s each on 4 vCPUs, summing to 12 s.", "Its runs, timed or not, include those on the perfect crystal, and the semilocal search for the defect's structures."]}}